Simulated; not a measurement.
{"formula": "Ba3ScTi2O8", "space_group": "P-3m1", "property": "a calculation that gave no result", "of": {"calculation": "magnetocrystalline anisotropy", "settings": {"functional": "r2SCAN", "self-consistent": false}}, "method": {"name": "magnetocrystalline anisotropy, for the crystal as relaxed in r²SCAN+U (U = 1.4 eV on Ti)", "program": "dft"}, "notes": ["The remaining notes are on the crystal's structure and ground state.", "r²SCAN+U can choose the wrong magnetic order, or give one to a crystal that really has none."], "caution": "The crystal's structure or ground state is in some doubt; see the notes after the results.", "structure": {"cell": {"a": 5.851, "c": 7.506}, "sites": [["Ba", "1a", 0, 0, 0], ["Ba", "2d", "1/3", "2/3", 0.3484], ["Sc", "1b", 0, 0, 0.5], ["Ti", "2d", "1/3", "2/3", 0.7819], ["O", "2d", "1/3", "2/3", 0.0197], ["O", "6i", 0.1665, 0.8335, 0.6756]], "relaxed_in": "r²SCAN+U (U = 1.4 eV on Ti)", "starting_structure": "a calculated one from the Alexandria database"}, "ground_state": {"method": "r²SCAN+U", "program": "dft", "energy_above_hull_meV_per_atom": 95, "magnetic_order": "ferromagnetic", "kind_of_order_is_decided_in_this_method": false}, "notes_on_the_results": {"notes": ["The anisotropy is not settled, since the spins' response to spin–orbit coupling could not be solved.", "The remaining notes are on the crystal's structure and ground state.", "The lowest calculated mixture of competing phases rests on the fitted energy of Ti, with which that metal's compounds are usually off by 0.1 eV for each of its atoms, and seldom by over 0.3. Alloys and other metal-rich compounds of Ti are left out in r²SCAN+U, and one of them might lower the mixture.", "The magnetic order is undecided, since the lowest states are too close to rank with confidence.", "The Sc and Ti ions lie on a symmetry axis and, by a rough count from the net moment, may have their d level partly filled, and no run started from a Jahn–Teller distortion that alternates from ion to ion. So r²SCAN+U could have missed a gap that needs such a distortion, or an order of the orbitals or charges.", "The ground state's Fermi level lies about 0.5 eV above a gap of about 4.2 eV, with 1 electron between them for every 14 atoms.", "The crystal comes out as a metal with its U, which suits insulators: a U favours moments, and an order of charges or orbitals that would open a gap can be missed."]}, "run_times": {"this_calculation": ["r²SCAN single point with force-theorem magnetic anisotropy, stopped by an error (14 atoms, 240 k-points, spin-polarised): 31 s on 16 vCPUs (Intel Xeon)."]}}